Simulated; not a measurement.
{"formula": "Ba2Zn3Sn5", "space_group": "Ibam", "property": "Bader charges", "method": {"name": "r²SCAN, with Bader's analysis of the density", "program": "our DFT code", "known_error": "In our tests on over 100 crystals, our DFT code's and VASP's mean charges of an element differed by 0.01 e in the median, and by about 0.3 e at most, in perchlorates, where our DFT code's match a calculation with all the electrons."}, "notes": ["Sites are numbered by element in the order of the structure's list, and are given only where an element's atoms differ by 0.05 e or more.", "A Bader charge is not an oxidation state: in a salt it's usually smaller, and in an alloy it also counts how the atoms share the space.", "Our own script averages the atoms' charges, and gives any maximum of the density on a bond between two like atoms of a non-metal or metalloid to those atoms.", "Electrons between the atoms, as in an electride, count as an atom's unless the density has a maximum there.", "The values leave out spin–orbit coupling.", "The remaining notes are on the crystal's structure and ground state.", "r²SCAN puts grey tin, the reference for Sn, about 0.1 eV per atom too far below white tin, the metal (against the real difference in Mehl et al., arXiv:2010.07168). So a metal's formation energy can be about 0.1 eV too high for each Sn atom, as our fit to measured intermetallics also finds, with a wide scatter. That changes its energy above the hull only where elemental Sn is a competing phase."], "structure": {"cell": {"a": 11.103, "b": 14.032, "c": 6.983}, "sites": [["Ba", "8j", 0.2411, 0.1254, 0], ["Zn", "4a", 0, 0, 0.25], ["Zn", "8j", 0.1287, 0.3778, 0], ["Sn", "4b", 0.5, 0, 0.25], ["Sn", "8g", 0, 0.2594, 0.25], ["Sn", "8j", 0.1302, 0.8851, 0]], "relaxed_in": "r²SCAN", "starting_structure": "a calculated one from the Alexandria database"}, "values": {"mean_charges_e": {"Ba": 1.28, "Zn": -0.14, "Sn": -0.43}, "charges_of_unlike_sites_e": {"Sn1": -0.4, "Sn2": -0.36, "Sn3": -0.51}, "mean_basin_volumes_Å3": {"Ba": 28.4, "Zn": 20.1, "Sn": 31.0}}, "ground_state": {"method": "r²SCAN", "program": "our DFT code", "energy_above_hull_meV_per_atom": 28, "magnetic_order": "none"}, "run_times": {"this_property": ["Our DFT code, r²SCAN single point with Bader charges (20 atoms, 192 k-points): 33 s on 16 vCPUs (AMD EPYC)."]}}